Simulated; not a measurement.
{"formula": "VCrRuSi", "space_group": "F-43m", "property": "magnetocrystalline anisotropy and orbital moments", "method": {"name": "r²SCAN with spin–orbit coupling, by second variation with a local stand-in for r²SCAN's exchange–correlation kernel in the spins' response", "program": "dft", "known_error": "We haven't tested its orbital moments against measurements."}, "notes": ["Orbital moments are means over a site's atoms, within atomic spheres, in second variation, and positive where parallel to the atom's spin.", "The finest k-mesh has 729 points, with 41 empty bands and a smearing of 0.1 eV.", "The remaining notes are on the crystal's structure and ground state.", "r²SCAN puts the magnetic metals Cr, Fe and Co too low in energy beside many of their compounds, so one that has been made can seem unstable, most of all where that element is among its competing phases.", "r²SCAN can give a metal moments that are too large, or that the real one lacks, and can choose the wrong order."], "values": {"anisotropy_constant_MJ_per_m3": null, "spin_magnetisation_T": 0.23, "orbital_moments_μB": {"spins along a": {"V": -0.007, "Cr": 0.014, "Ru": 0.012}}}, "structure": {"cell": {"a": 5.845}, "sites": [["V", "4a", 0, 0, 0], ["Cr", "4c", 0.25, 0.25, 0.25], ["Ru", "4d", 0.75, 0.75, 0.75], ["Si", "4b", 0.5, 0.5, 0.5]], "relaxed_in": "r²SCAN", "starting_structure": "a calculated one from the Open Quantum Materials Database"}, "ground_state": {"method": "r²SCAN", "program": "dft", "energy_above_hull_meV_per_atom": 34, "magnetic_order": "ferrimagnetic"}, "notes_on_the_results": {"notes": ["In the calculated order, spins are opposed in all of the Cr–V pairs at 2.53 Å. The real crystal's pattern can be another.", "Spin–orbit coupling is added to the collinear state by second variation. In r²SCAN the spin moments within atomic spheres are V −0.78, Cr 1.55, Ru 0.20 μB.", "The crystal and its order are cubic, so to second order in the coupling no direction is favoured. The fourth-order constant that is left isn't calculated. In a metal it is usually some hundredths of a MJ/m³, but can be much more where an atom has a large orbital moment."]}, "run_times": {"this_property": ["r²SCAN single point with force-theorem magnetic anisotropy (4 atoms, 9×9×9 k-mesh, spin-polarised): 24 s on 4 vCPUs (Intel Xeon)."]}}